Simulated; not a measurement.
{"formula": "In3GaAs4", "space_group": "P-43m", "property": "point defect", "of": {"defect": "Mg on Ga's site"}, "method": {"name": "HSE06 supercell at one k-point, with the atoms held where r²SCAN+rVV10 left them after a search in PBEsol, and corrected for its size", "program": "VASP 6.6.1, with our DFT code for the band gap and the permittivities, and pydefect 0.10.1 for the correction", "known_error": "Only two deep acceptors' levels were checked, which were 0.06 and 0.13 eV deeper than measured."}, "notes": ["Charges from +1 to −1 were calculated, in a supercell of 48 atoms whose images lie 10.3 Å apart. There, at one mean-value k-point, away from Γ, VASP relaxed six defect structures with PBEsol, and then, with r²SCAN+rVV10, the best at each charge that the defect held. A relaxation stops, often at its first step in the second functional, once it is predicted to gain under 4 meV more in the first or 8 meV in the second, and that gain is counted. One that runs out of steps may have up to 50 meV left. The size correction (after Kumagai and Oba) uses a static permittivity of 14.5, from our DFT code's perturbation theory with r²SCAN. That functional gives this crystal a direct gap of only 0.28 eV, so the permittivity is a rough one, from a coarse k-mesh that avoids the points of high symmetry.", "Only the nearest neighbours are listed, so longer bonds may be left out.", "A shallow level's depth isn't the hybrid's own, since the model takes its mass and permittivity from the study in r²SCAN."], "caution": "Some of these results are doubtful; see the notes after them.", "structure": {"cell": {"a": 5.973}, "sites": [["In", "3c", 0, 0.5, 0.5], ["Ga", "1a", 0, 0, 0], ["As", "4e", 0.2395, 0.2395, 0.2395]], "relaxed_in": "r²SCAN+rVV10", "starting_structure": "an ordered model of a disordered alloy, made by putting other elements into a structure from the Materials Project or the Crystallography Open Database and relaxing it with the learned potential PET-OMat"}, "values": {"host_band_gap_eV": 0.58, "stable_charges": [0, -1], "transition_levels": [{"charges": "0/-1", "above_valence_band_eV": 0.03, "below_conduction_band_eV": 0.55, "kind": "shallow acceptor"}]}, "ground_state": {"method": "r²SCAN+rVV10", "program": "our DFT code", "energy_above_hull_meV_per_atom": 15, "magnetic_order": "none"}, "notes_on_the_results": {"notes": ["VASP then ran HSE06 on two of the defect's structures and on the perfect cell, with the atoms held. Those are the states that were stable in r²SCAN or might become so, and the hybrid hasn't tested any other charge. The valence-band top is the perfect cell's highest level, moved by r²SCAN's step from its k-point to the true top, and the gap of 0.6 eV is HSE06's by our DFT code.", "As the Fermi level rises through the gap, the defect's charge goes from 0 to −1. (0/−1) is shallow: no deeper state of its hole was found, and a hydrogen-like model with a calculated band mass of 0.42 free-electron masses binds it by roughly 0.027 eV. No positive state was found to be stable in the gap.", "Counting from the valence-band top, the study from r²SCAN+rVV10's energies, in the same gap, has (0/−1) shallow, about 0.027 eV from the valence-band top by a hydrogen-like model.", "At a charge of −1, it has 4 As at 2.58 Å, where Ga had 4 As at 2.48 Å.", "In HSE06 some of the charge is in a band at a charge of 0, so that state is left out.", "These further numbers aren't settled. A state at a charge of 0 isn't counted, since some of the charge is in a band. If it is counted, then by HSE06's own states, at 0 and −1, (0/−1) lies 0.29 eV inside the valence band. The energy of so spread a hole depends on the cell. At its one k-point, the perfect crystal's highest filled level lies 0.57 eV below the valence-band top, and the hole gains up to 0.10 eV by exchange with itself.", "The remaining notes are on the crystal's structure and ground state.", "In r²SCAN+rVV10, a gap as narrow as this crystal's is often half the real one, or less."]}, "run_times": {"this_property": ["Our DFT code, r²SCAN single point, 2 runs (8 atoms): 9 s (54 k-points) and 15 s (256 k-points) on 4 vCPUs (Intel Xeon).", "Our DFT code, r²SCAN single point with band energies, 4 runs (8 atoms): from 9 s (5×5×5 k-mesh, bands at 4 k-points) to 16 s (108 k-points, bands at 51 k-points) on 4 vCPUs, summing to 47 s.", "Our DFT code, HSE06 single point with band energies, 2 runs (8 atoms, 5×5×5 k-mesh): 37 s (bands at 1 k-point) and 44 s (bands at 3 k-points) on 16 vCPUs (AMD EPYC).", "Our DFT code, r²SCAN DFPT permittivity and Born charges with their ground state (8 atoms, 54 k-points): 3.3 min on 4 vCPUs (Intel Xeon).", "Our DFT code, r²SCAN DFPT Γ-point phonons with their ground state (8 atoms, 54 k-points): 17 min on 4 vCPUs (Intel Xeon).", "pydefect, finite-size charge corrections, 6 runs: 2 to 3 s each on 4 vCPUs (Intel Xeon), summing to 13 s.", "Its runs, timed or not, include those on the perfect crystal, and the semilocal search for the defect's structures."]}}